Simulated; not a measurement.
{"formula": "BeAl2O4", "space_group": "Pnma", "property": "the electronic and static permittivities, Born charges and optical vibrations at Γ", "method": {"name": "the dielectric response, starting from the crystal as relaxed in r²SCAN+rVV10", "program": "our DFT code", "run_in": "r²SCAN+rVV10", "as_run": ["Our DFT code calculated the response to a field by perturbation theory in r²SCAN, and the vibrations at Γ from displacements in r²SCAN+rVV10, for the relaxed crystal."], "by_quantity": ["birefringence: r²SCAN, of the electrons alone, at long wavelengths; in size", "electronic permittivity: r²SCAN", "refractive index: r²SCAN, of the electrons alone, at long wavelengths"], "in_general": "Perturbation theory gives the electronic permittivity and, except in most magnets, the Born charges. Where it can't take the ground state's functional, another stands in. Harmonic vibrations give the ions' part. Against measurements, r²SCAN's electronic permittivity was typically 5% off (HSE06's 2%), at worst 31% high or 66% low, and the top frequency 3%. Across 120 crystals, r²SCAN's static permittivity was typically 4% off below 20, and 21% above. Our DFT code gives the electrons' response and force constants. A repeat uses VASP. Our own scripts take slopes where runs give only forces or Berry phases, impose symmetry and sum rules, find the modes, and apply Gonze and Lee's formulas."}, "notes": ["Our DFT code calculated the response to a field by perturbation theory in r²SCAN, and the vibrations at Γ from displacements in r²SCAN+rVV10, for the relaxed crystal."], "structure": {"cell": {"a": 9.385, "b": 5.464, "c": 4.416}, "sites": [["Be", "4c", 0.0926, 0.25, 0.4328], ["Al", "4a", 0, 0, 0], ["Al", "4c", 0.2725, 0.25, 0.9948], ["O", "4c", 0.0902, 0.25, 0.7866], ["O", "4c", 0.4332, 0.25, 0.241], ["O", "8d", 0.1634, 0.0155, 0.2566]], "relaxed_in": "r²SCAN+rVV10", "starting_structure": "a measured one from the Crystallography Open Database"}, "values": {"electronic_permittivity": "2.99 (in r²SCAN)", "static_permittivity": 8.7, "refractive_index": "1.728 (in r²SCAN)", "birefringence": "0.007 (in r²SCAN)", "lowest_optical_vibration_at_Γ_in_cm⁻¹": 163, "highest_vibration_at_Γ_without_the_longitudinal_shift_in_cm⁻¹": 982, "highest_vibration_at_Γ_with_the_longitudinal_shift_in_cm⁻¹": 1107}, "notes_on_the_results": {"notes": ["Electronic permittivity ε∞, with the ions held: 2.98 along a, 3.00 along b and 2.98 along c, with a mean of 2.99. Well below the gap and above the vibrations, the mean gives a refractive index of 1.728, and the birefringence is 0.007.", "Born charges in e, as means over directions: Be +1.77 (principal values +1.62, +1.71 and +1.97), Al1 +2.85 (principal values +2.67, +2.72 and +3.15), Al2 +3.05, O1 −1.92 (principal values −2.18, −1.78 and −1.78), O2 −1.92 (principal values −2.20, −1.80 and −1.75), O3 −1.92 (principal values −2.21, −1.81 and −1.73).", "Static permittivity, with the ions free and the cell held: 9.10 along a, 8.84 along b and 8.08 along c, with a mean of 8.67. Of the 5.69 that the ions add to the mean, 0.85 comes from the vibration at 500 cm⁻¹ (kinetic energy 64% Al, 24% O and 12% Be), 0.65 from that at 525 cm⁻¹ (68% O and 31% Al) and 0.58 from that at 431 cm⁻¹ (56% Al, 28% O and 16% Be). The lowest vibration that adds 0.1 or more is at 359 cm⁻¹ (77% Al and 18% O), and adds 0.21. The polar vibrations' mean frequency, weighted by what each adds and taken over inverse squares, is 490 cm⁻¹.", "Optical vibrations at Γ, without the longitudinal shift, run from 163 to 982 cm⁻¹, and number 81. The lowest one's kinetic energy is 49% Al and 44% O, and the highest one's 78% Be and 17% O. With the field that a long polar wave brings, the highest frequency in any direction is 1107 cm⁻¹, and that vibration's kinetic energy is 60% Be and 34% O."]}, "run_times": {"this_calculation": ["Our DFT code, r²SCAN+rVV10 finite-difference Γ-point phonons with their ground state (28 atoms, 48 k-points): 25 min on 16 vCPUs (Intel Xeon).", "Our DFT code, r²SCAN DFPT permittivity and Born charges with their ground state (28 atoms, 48 k-points): 66 s on 16 vCPUs (Intel Xeon).", "Together these used 6.9 vCPU-hours."]}}